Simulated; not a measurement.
{"formula": "Cu3Nb2O8", "space_group": "P-1", "property": "dielectric response", "method": {"name": "r²SCAN finite displacements for the vibrations and the Born charges, by forces and Berry phases, and HSE06 perturbation theory for the electronic permittivity, at 0 K, in its magnetic order", "program": "dft", "known_error": "In our tests of this method on magnetic insulators in which HSE06 gave a value, most of them with a U, the electronic permittivity was typically 5% from the measured one (12 crystals, whose mean errors reached 10%), and the static one typically 7% (15, many measured at room temperature, whose mean errors reached 21%)."}, "notes": ["Perturbation theory here doesn't take r²SCAN with spin, so the electronic permittivity is HSE06's, on the same structure.", "The indices and the reflectance, at normal incidence, hold well below the gap and above the vibrations, and the polarisability is by Clausius and Mossotti's relation. A single permittivity is a mean over directions, and the single index and the reflectance follow from the mean electronic permittivity. The principal indices are listed lowest first, and the birefringence is their spread.", "Tensors have x along a and y in the plane of a and b, and a Born tensor is that of the atom at its site's listed position, with a row for each direction of the field. An element's sites are numbered in the structure's order.", "The listed frequencies are harmonic, at Γ and transverse, with each degenerate set given once. Stability away from Γ wasn't calculated.", "The remaining notes are on the crystal's structure and ground state.", "r²SCAN can choose the wrong magnetic order, or give one to a crystal that really has none."], "caution": "Some of these results are doubtful; see the notes after them.", "values": {"static_permittivity": 14.8, "electronic_permittivity": 4.76, "ionic_permittivity": 10.0, "refractive_index": 2.18, "principal_refractive_indices": [2.036, 2.213, 2.286], "birefringence": 0.25, "reflectance_below_the_gap": 0.138, "electronic_polarisability_Å3_per_formula_unit": 19.9, "static_permittivity_tensor": [[17.0, 2.3, -0.3], [2.3, 12.8, -2.4], [-0.3, -2.4, 14.4]], "electronic_permittivity_tensor": [[4.97, 0.19, -0.36], [0.19, 4.98, 0.05], [-0.36, 0.05, 4.32]], "born_charges_e": [{"site": "Cu1", "mean": 2.16, "tensor": [[2.22, 0.27, -0.46], [0.02, 2.17, 0.2], [-0.9, 0.3, 2.11]]}, {"site": "Cu2", "mean": 2.21, "tensor": [[2.25, -0.24, -0.36], [0.12, 2.47, 0.08], [-0.05, -0.02, 1.92]]}, {"site": "Nb", "mean": 6.21, "tensor": [[6.81, 0.77, -0.34], [0.49, 6.23, -0.48], [-0.34, -0.02, 5.59]]}, {"site": "O1", "mean": -2.38, "tensor": [[-3.67, 0.69, -0.67], [0.79, -2.07, -0.38], [-0.46, -0.27, -1.41]]}, {"site": "O2", "mean": -2.36, "tensor": [[-1.67, -0.55, 0.69], [-0.38, -2.77, 1.26], [0.53, 0.85, -2.65]]}, {"site": "O3", "mean": -2.26, "tensor": [[-2.08, -0.99, -0.36], [-1.11, -2.87, -1.29], [-0.4, -1.23, -1.85]]}, {"site": "O4", "mean": -2.5, "tensor": [[-2.75, 0.17, 1.27], [0.08, -2.08, 0.72], [1.17, 0.53, -2.66]]}], "infrared_active_frequencies_cm-1": [111, 129, 171, 200, 228, 239, 274, 311, 337, 375, 383, 406, 434, 446, 530, 633, 664, 793], "permittivity_that_each_adds": [0.06, 0.91, 0.21, 1.18, 0.51, 0.58, 0.85, 0.53, 0.14, 0.43, 0.59, 0.46, 0.62, 0.59, 1.24, 0.49, 0.49, 0.11], "other_optical_frequencies_cm-1": [108, 138, 146, 184, 230, 248, 261, 273, 310, 346, 375, 432, 471, 493, 574, 616, 688, 796], "highest_polar_longitudinal_frequency_cm-1": 865}, "measured": ["Measured: highest zone-centre phonon 886 cm⁻¹ (powder, 295 K, Raman).", "Measured: static permittivity 15.1 (polycrystal, 95% dense, Hakki-Coleman microwave resonator)."], "structure": {"cell": {"a": 5.185, "b": 5.467, "c": 6.037, "alpha": 73.09, "beta": 82.55, "gamma": 66.14}, "sites": [["Cu", "1a", 0, 0, 0], ["Cu", "2i", 0.4614, 0.0685, 0.24], ["Nb", "2i", 0.2202, 0.542, 0.6537], ["O", "2i", 0.1711, 0.3112, 0.4008], ["O", "2i", 0.2384, 0.2021, 0.8987], ["O", "2i", 0.2654, 0.7448, 0.8329], ["O", "2i", 0.3621, 0.7379, 0.369]], "relaxed_in": "r²SCAN", "starting_structure": "a calculated one from the Materials Project"}, "ground_state": {"method": "r²SCAN", "program": "dft", "energy_above_hull_meV_per_atom": 28, "magnetic_order": "antiferromagnetic"}, "notes_on_the_results": {"notes": ["Of the 10.0 that the ions add to the mean permittivity, 1.24 comes from the vibration at 530 cm⁻¹ (kinetic energy 87% O), 1.18 from that at 200 cm⁻¹ (38% O, 38% Cu and 24% Nb) and 0.91 from that at 129 cm⁻¹ (60% Cu, 25% Nb and 16% O). The polar vibrations' mean frequency, weighted by what each adds and taken over inverse squares, is 255 cm⁻¹.", "The lowest optical vibration's kinetic energy is 47% Cu, 29% O and 23% Nb, and the highest one's 96% O.", "Where the gap without exact exchange is narrow or closed, as it is here, HSE06's electronic permittivity can be far off.", "The structure's symmetry forbids piezoelectricity.", "For comparison, the crystal was relaxed again and calculated wholly in PBEsol, with a U of 7 eV on Cu. Its volume there is 0.5% smaller. That gives a mean electronic permittivity of 6.00 and a static one of 16.9, with the lowest vibration at 98 cm⁻¹. That relaxation, and any run in PBEsol with phonons or Berry phases, count in this record's times, but not in its values.", "The remaining notes are on the crystal's structure and ground state.", "Without a U, the gap in r²SCAN of a compound with moments on an open d shell can be several times too narrow."]}, "run_times": {"this_property": ["r²SCAN finite-difference Γ-point phonons with their ground state (26 atoms, 90 k-points, spin-polarised): 74 min on 16 vCPUs (AMD EPYC).", "r²SCAN single point with Berry-phase polarisation, 40 runs (26 atoms, 210 k-points, spin-polarised): 4.9 to 14 min each on 16 vCPUs, summing to 5.1 h.", "HSE06 single point (26 atoms, 32 k-points, spin-polarised): 13 min on 16 vCPUs (Intel Xeon).", "HSE06 DFPT permittivity and Born charges with their ground state (26 atoms, 32 k-points, spin-polarised): 34 min on 32 vCPUs (AMD EPYC).", "PBEsol+U single point, 2 runs (26 atoms, 32 k-points, spin-polarised): 39 to 64 s each on 4 vCPUs (AMD EPYC).", "PBEsol+U single point (26 atoms, 144 k-points, spin-polarised): 44 s on 16 vCPUs (AMD EPYC).", "PBEsol+U search for the lowest filling of the orbitals (26 atoms, 12 k-points, spin-polarised, light settings): 21 s on 4 vCPUs (AMD EPYC).", "PBEsol+U relaxation (26 atoms, 32 k-points, spin-polarised, 9 steps): 1.9 min on 16 vCPUs (Intel Xeon).", "PBEsol+U single point with band energies, 3 runs (26 atoms, 144 k-points, spin-polarised): from 67 s (bands at 146 k-points) to 1.9 min (bands at 81 k-points) on 16 vCPUs, summing to 4.3 min.", "PBEsol+U DFPT Γ-point phonons, permittivity and Born charges with their ground state (26 atoms, 60 k-points, 144-point k-mesh for the field's response in a reduced basis, spin-polarised): 49 min on 32 vCPUs (AMD EPYC).", "Together these used 152 vCPU-hours."]}}